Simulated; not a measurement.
{"formula": "Na2Mg2P3O9N", "space_group": "P2_13", "property": "spin–orbit splittings at the band edges", "method": {"name": "r²SCAN with spin–orbit coupling", "program": "dft", "known_error": "In our tests on 11 semiconductors with no atom heavier than tellurium, r²SCAN's split-off energies were typically 5% under the measured ones (in Carrier and Wei, arXiv:cond-mat/0403409), while its gaps are usually too narrow, and its spin splittings have had only one test against measurement (Sakano et al., arXiv:1205.3005)."}, "notes": ["The bands, and so the gap, were made self-consistent with spin–orbit coupling, with no atom moved.", "Coordinates of k are in the reciprocal axes of the conventional cell.", "The remaining notes are on the crystal's structure and ground state.", "The gap in r²SCAN is typically 20 to 30% too narrow, by our tests."], "values": {"r²SCAN_gap_without_the_coupling_eV": 6.01, "r²SCAN_gap_with_the_coupling_eV": 6.01, "valence_top_at": "near k = (0.08, 0.08, 0)", "conduction_bottom_at": "Γ", "valence_spin_splitting_meV": 0, "conduction_spin_splitting_meV": 0, "conduction_spin_splitting_coefficient_α_eV_Å": "under 0.05"}, "structure": {"cell": {"a": 9.238}, "sites": [["Na", "4a", 0.0377, 0.0377, 0.0377], ["Na", "4a", 0.7942, 0.7942, 0.7942], ["Mg", "4a", 0.3983, 0.3983, 0.3983], ["Mg", "4a", 0.5768, 0.5768, 0.5768], ["P", "12b", 0.0908, 0.261, 0.3415], ["O", "12b", 0.0041, 0.1333, 0.3993], ["O", "12b", 0.0132, 0.8711, 0.222], ["O", "12b", 0.0481, 0.806, 0.8263], ["N", "4a", 0.1994, 0.1994, 0.1994]], "relaxed_in": "r²SCAN", "starting_structure": "a measured one from the Crystallography Open Database"}, "ground_state": {"method": "r²SCAN", "program": "dft", "energy_above_hull_meV_per_atom": 0, "magnetic_order": "none"}, "notes_on_the_results": {"notes": ["Without the coupling, neither edge is a threefold level that lies clear of the other bands, so no split-off energy is given.", "Spins at the valence edge: the band's two branches lie within 1 meV of each other. The edge lies 0.080 Å⁻¹ from Γ, where time reversal makes them meet, and 2.1 meV higher than the band there. That is more than the splitting, so the edge has been moved by something else, and no linear coefficient describes it.", "Spins at the conduction edge: the band's two branches lie within 1 meV of each other. Near Γ they have no splitting that is linear in k, or one with a coefficient under 0.05 eV Å."]}, "run_times": {"this_property": ["r²SCAN+SOC single point with band energies (68 atoms, 3×3×3 k-mesh, with a search for the band edges over many further k-points): 4.0 min on 16 vCPUs (AMD EPYC)."]}}